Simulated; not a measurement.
{"formula": "HfCoRuGa", "space_group": "F-43m", "property": "Bader charges", "method": {"name": "r²SCAN, with Bader's analysis of the density", "program": "our DFT code", "known_error": "In our tests on over 100 crystals, our DFT code's and VASP's mean charges of an element differed by 0.01 e in the median, and by about 0.3 e at most, in perchlorates, where our DFT code's match a calculation with all the electrons."}, "notes": ["A Bader charge is not an oxidation state: in a salt it's usually smaller, and in an alloy it also counts how the atoms share the space.", "Our own script averages the atoms' charges, and gives any maximum of the density on a bond between two like atoms of a non-metal or metalloid to those atoms.", "Electrons between the atoms, as in an electride, count as an atom's unless the density has a maximum there.", "The values leave out spin–orbit coupling.", "The remaining notes are on the crystal's structure and ground state.", "r²SCAN puts the magnetic metals Cr, Fe and Co too low in energy beside many of their compounds, so one that has been made can seem unstable, most of all where that element is among its competing phases."], "values": {"mean_charges_e": {"Hf": 1.56, "Co": -0.58, "Ru": -1.15, "Ga": 0.17}, "mean_basin_volumes_Å3": {"Hf": 12.2, "Co": 13.7, "Ru": 18.3, "Ga": 12.8}}, "structure": {"cell": {"a": 6.11}, "sites": [["Hf", "4a", 0, 0, 0], ["Co", "4c", 0.25, 0.25, 0.25], ["Ru", "4d", 0.75, 0.75, 0.75], ["Ga", "4b", 0.5, 0.5, 0.5]], "relaxed_in": "r²SCAN", "starting_structure": "a calculated one from the Open Quantum Materials Database"}, "ground_state": {"method": "r²SCAN", "program": "our DFT code", "energy_above_hull_meV_per_atom": 18, "magnetic_order": "none"}, "run_times": {"this_property": ["Our DFT code, r²SCAN single point with Bader charges (4 atoms, 15×15×15 k-mesh): 18 s on 4 vCPUs (AMD EPYC)."]}}